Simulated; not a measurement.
{"formula": "Ti4MnPd15", "space_group": "P4/mmm", "property": "plasma frequency and Fermi velocity", "method": {"name": "r²SCAN", "program": "The DFT code and BoltzTraP2 26.3.1", "known_error": "In our tests on 28 metals, its plasma frequencies missed the measured ones by 13% in the median and were mostly too high, most of all in the magnets Fe and FeSn, at 1.7 and 2.6 times the measured."}, "notes": ["BoltzTraP2 interpolated the bands from 1224 irreducible k-points. The sums over the Fermi surface are at 300 K, without spin–orbit coupling. The plasma frequency is Drude's, unscreened. All electrons are taken to have one mean free path λ, which isn't calculated. Correlations that make electrons heavier are left out.", "These are the figures of the magnetic order that is given, and can change much with that order.", "The remaining notes are on the crystal's structure and ground state.", "r²SCAN can give a metal moments that are too large, or that the real one lacks, and can choose the wrong order."], "caution": "The crystal's structure or ground state is in some doubt; see the notes after the results.", "structure": {"cell": {"a": 3.895, "c": 19.51}, "sites": [["Ti", "2g", 0, 0, 0.196], ["Ti", "2g", 0, 0, 0.3992], ["Mn", "1a", 0, 0, 0], ["Pd", "1c", 0.5, 0.5, 0], ["Pd", "2e", 0, 0.5, 0.5], ["Pd", "2h", 0.5, 0.5, 0.2025], ["Pd", "2h", 0.5, 0.5, 0.4008], ["Pd", "4i", 0, 0.5, 0.1033], ["Pd", "4i", 0, 0.5, 0.3018]], "relaxed_in": "r²SCAN", "starting_structure": "a calculated one from the Alexandria database"}, "values": {"plasma_frequency_eV": 3.05, "rms_fermi_velocity_1e5_m_per_s": 4.96, "resistivity_times_mean_free_path_1e-16_ohm_m2": 29.3, "lowest_plasma_frequency_eV": 2.37, "highest_plasma_frequency_eV": 3.34, "resistivity_times_mean_free_path_along_best_axis_1e-16_ohm_m2": 24.5, "resistivity_times_mean_free_path_along_worst_axis_1e-16_ohm_m2": 48.6, "spin_polarisation_of_current_percent": 10}, "ground_state": {"method": "r²SCAN", "program": "dft", "energy_above_hull_meV_per_atom": 0, "magnetic_order": "ferromagnetic", "kind_of_order_is_decided_in_this_method": false}, "notes_on_the_results": {"notes": ["The plasma frequency is 3.34 eV in the ab plane and 2.37 along c, with a root mean square of 3.05.", "The resistivity times λ is 24.5 × 10⁻¹⁶ Ω m² in the ab plane and 48.6 along c, with a harmonic mean of 29.3.", "The mean plasma frequency is 2.26 eV for the majority spin and 2.04 eV for the minority spin, which add in squares. In these sums the two spins have 0.12 and 0.09 states per eV and atom, with root-mean-square velocities of 4.85 and 5.11 × 10⁵ m/s. With one relaxation time, the current's spin polarisation is 10%, in favour of the majority spin.", "The remaining notes are on the crystal's structure and ground state.", "The magnetic order is undecided, since the lowest states are too close to rank with confidence."]}, "run_times": {"this_property": ["r²SCAN single point with band energies, 20 runs (20 atoms, 784 k-points, spin-polarised): from 57 s (bands at 160 k-points) to 4.4 min (bands at 204 k-points) on 16 vCPUs, summing to 50 min.", "BoltzTraP2, band interpolation and Boltzmann transport, 5 runs (20 atoms): from 5 s (29 bands, 44 irreducible k-points) to 27 s (28 bands, 1,224 irreducible k-points) on 4 vCPUs (AMD EPYC), summing to 60 s.", "Together these used 13 vCPU-hours."]}}